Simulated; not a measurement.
{"formula": "Ba4AlSbO8", "space_group": "Cmmm", "property": "infrared spectrum", "method": {"name": "r²SCAN, from the harmonic vibrations at Γ and the Born charges", "program": "dft", "known_error": "In our tests of r²SCAN on 200 measured infrared and Raman lines of 41 crystals, half of the frequencies were within 1.6% and nine in ten within 7%, soft ones worst, but no intensity was compared with a measurement."}, "notes": ["By symmetry, the optical modes are 6Ag + 5B1g + 2B2g + 5B3g, seen in Raman spectra alone; 7B1u + 6B2u + 7B3u, seen in infrared spectra alone; and Au, seen in neither.", "Only a few kinds of bond are examined in naming a mode's motion, so it may also stretch others.", "The lines are at their harmonic, transverse frequencies. Stability away from Γ wasn't calculated. Intensities are areas, averaged over directions and for a mole of the formula as it's written. A relative one has the largest as 100, and is null where symmetry forbids the line. Brackets give the direction of the field that is absorbed. Only the main shares of the kinetic energy are given.", "The values leave out spin–orbit coupling.", "The remaining notes are on the crystal's structure and ground state.", "The gap in r²SCAN is typically 20 to 30% too narrow, by our tests."], "caution": "Some of these results are doubtful; see the notes after them.", "structure": {"cell": {"a": 5.702, "b": 13.236, "c": 5.696}, "sites": [["Ba", "4i", 0, 0.3521, 0], ["Ba", "4j", 0, 0.1441, 0.5], ["Al", "2a", 0, 0, 0], ["Sb", "2c", 0.5, 0, 0.5], ["O", "4i", 0, 0.1434, 0], ["O", "4j", 0, 0.3487, 0.5], ["O", "8o", 0.2512, 0, 0.2513]], "relaxed_in": "r²SCAN", "starting_structure": "a calculated one, made by putting other elements into a structure from the Materials Project or the Crystallography Open Database and relaxing it with the learned potential PET-OMat"}, "values": {"infrared_active_lines": 20, "strongest_line_cm-1": 307, "its_intensity_km_per_mol": 1605, "total_intensity_km_per_mol": 10572, "highest_polar_longitudinal_frequency_cm-1": 640, "lines": [{"frequency_cm-1": 87, "symmetry": "B3u (∥ a)", "relative_intensity": 9, "raman_active": false, "kinetic_energy": "Ba 85%"}, {"frequency_cm-1": 92, "symmetry": "B3g", "relative_intensity": null, "raman_active": true, "kinetic_energy": "Ba 98%"}, {"frequency_cm-1": 95, "symmetry": "B1g", "relative_intensity": null, "raman_active": true, "kinetic_energy": "Ba 98%"}, {"frequency_cm-1": 109, "symmetry": "B2u (∥ b)", "relative_intensity": 0, "raman_active": false, "kinetic_energy": "Ba 98%"}, {"frequency_cm-1": 109, "symmetry": "B1u (∥ c)", "relative_intensity": 14, "raman_active": false, "kinetic_energy": "Ba 81%"}, {"frequency_cm-1": 117, "symmetry": "B3g", "relative_intensity": null, "raman_active": true, "kinetic_energy": "Ba 100%"}, {"frequency_cm-1": 128, "symmetry": "Ag", "relative_intensity": null, "raman_active": true, "kinetic_energy": "Ba 100%"}, {"frequency_cm-1": 129, "symmetry": "B1g", "relative_intensity": null, "raman_active": true, "kinetic_energy": "Ba 94%"}, {"frequency_cm-1": 158, "symmetry": "Ag", "relative_intensity": null, "raman_active": true, "kinetic_energy": "Ba 99%"}, {"frequency_cm-1": 159, "symmetry": "B3u (∥ a)", "relative_intensity": 34, "raman_active": false, "kinetic_energy": "Ba 40%, O 30%, Sb 22%"}, {"frequency_cm-1": 160, "symmetry": "B1u (∥ c)", "relative_intensity": 30, "raman_active": false, "kinetic_energy": "Ba 47%, O 25%, Sb 21%"}, {"frequency_cm-1": 171, "symmetry": "B3g", "relative_intensity": null, "raman_active": true, "kinetic_energy": "O 98%"}, {"frequency_cm-1": 174, "symmetry": "B2u (∥ b)", "relative_intensity": 35, "raman_active": false, "kinetic_energy": "Sb 37%, Ba 35%, O 26%"}, {"frequency_cm-1": 195, "symmetry": "B1g", "relative_intensity": null, "raman_active": true, "kinetic_energy": "O 92%"}, {"frequency_cm-1": 197, "symmetry": "B2g", "relative_intensity": null, "raman_active": true, "kinetic_energy": "O 100%"}, {"frequency_cm-1": 226, "symmetry": "B3u (∥ a)", "relative_intensity": 8, "raman_active": false, "kinetic_energy": "O 56%, Al 32%"}, {"frequency_cm-1": 236, "symmetry": "B1u (∥ c)", "relative_intensity": 4, "raman_active": false, "kinetic_energy": "O 57%, Al 35%"}, {"frequency_cm-1": 268, "symmetry": "B3u (∥ a)", "relative_intensity": 63, "raman_active": false, "kinetic_energy": "O 77%"}, {"frequency_cm-1": 268, "symmetry": "B1u (∥ c)", "relative_intensity": 63, "raman_active": false, "kinetic_energy": "O 77%"}, {"frequency_cm-1": 286, "symmetry": "B1g", "relative_intensity": null, "raman_active": true, "kinetic_energy": "O 100%"}, {"frequency_cm-1": 286, "symmetry": "B3g", "relative_intensity": null, "raman_active": true, "kinetic_energy": "O 100%"}, {"frequency_cm-1": 292, "symmetry": "B2u (∥ b)", "relative_intensity": 29, "raman_active": false, "kinetic_energy": "O 45%, Sb 31%, Al 23%"}, {"frequency_cm-1": 306, "symmetry": "B3u (∥ a)", "relative_intensity": 99, "raman_active": false, "kinetic_energy": "O 76%"}, {"frequency_cm-1": 307, "symmetry": "B1u (∥ c)", "relative_intensity": 100, "raman_active": false, "kinetic_energy": "O 75%"}, {"frequency_cm-1": 320, "symmetry": "Au", "relative_intensity": null, "raman_active": false, "kinetic_energy": "O 100%"}, {"frequency_cm-1": 379, "symmetry": "B3u (∥ a)", "relative_intensity": 0, "raman_active": false, "kinetic_energy": "O 53%, Al 31%"}, {"frequency_cm-1": 384, "symmetry": "Ag", "relative_intensity": null, "raman_active": true, "kinetic_energy": "O 100%"}, {"frequency_cm-1": 385, "symmetry": "B1u (∥ c)", "relative_intensity": 0, "raman_active": false, "kinetic_energy": "O 54%, Al 30%"}, {"frequency_cm-1": 389, "symmetry": "B3g", "relative_intensity": null, "raman_active": true, "kinetic_energy": "O 100%"}, {"frequency_cm-1": 390, "symmetry": "B1g", "relative_intensity": null, "raman_active": true, "kinetic_energy": "O 100%"}, {"frequency_cm-1": 441, "symmetry": "Ag", "relative_intensity": null, "raman_active": true, "kinetic_energy": "O 100%"}, {"frequency_cm-1": 444, "symmetry": "B2u (∥ b)", "relative_intensity": 39, "raman_active": false, "kinetic_energy": "O 75%, Al 19%"}, {"frequency_cm-1": 453, "symmetry": "B2g", "relative_intensity": null, "raman_active": true, "kinetic_energy": "O 100%", "motion": "stretches Sb–O and Al–O"}, {"frequency_cm-1": 497, "symmetry": "B2u (∥ b)", "relative_intensity": 59, "raman_active": false, "kinetic_energy": "Al 51%, O 49%", "motion": "stretches Al–O"}, {"frequency_cm-1": 538, "symmetry": "B2u (∥ b)", "relative_intensity": 37, "raman_active": false, "kinetic_energy": "O 90%", "motion": "stretches Sb–O"}, {"frequency_cm-1": 539, "symmetry": "Ag", "relative_intensity": null, "raman_active": true, "kinetic_energy": "O 100%", "motion": "stretches Sb–O"}, {"frequency_cm-1": 590, "symmetry": "B1u (∥ c)", "relative_intensity": 17, "raman_active": false, "kinetic_energy": "O 90%", "motion": "stretches Sb–O"}, {"frequency_cm-1": 591, "symmetry": "B3u (∥ a)", "relative_intensity": 18, "raman_active": false, "kinetic_energy": "O 90%", "motion": "stretches Sb–O"}, {"frequency_cm-1": 687, "symmetry": "Ag", "relative_intensity": null, "raman_active": true, "kinetic_energy": "O 100%", "motion": "stretches Sb–O and Al–O"}]}, "ground_state": {"method": "r²SCAN", "program": "dft", "energy_above_hull_meV_per_atom": 0, "magnetic_order": "none"}, "notes_on_the_results": {"notes": ["The second strongest line, at 306 cm⁻¹, is 99% as strong as the strongest, so a small error could make them change places.", "The Born charges, as means over directions and each element's atoms, are 2.72 for Ba, 3.41 for Al, 4.40 for Sb and −2.33 for O. A line's dipole needn't follow from the mean Born charges, since their principal values run from −3.00 to −1.83 for O."]}, "run_times": {"this_property": ["r²SCAN DFPT Γ-point phonons, permittivity and Born charges with their ground state (14 atoms, 48 k-points, further k-points of its own for the field's response): 23 s on 16 vCPUs (AMD EPYC)."]}}